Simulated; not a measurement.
{"material": "amorphous Ge₃₄Te₄₀Se₂₆", "nominal_atomic_percent": {"Ge": 34.0, "Se": 26.0, "Te": 40.0}, "how_its_cells_were_made": "A learned potential (a NEP) cooled 6 melts of about 100 atoms (starting temperature 1200 K) at 0.7 K/ps, under 0.3 GPa, and another, PET-MAD, annealed them. VASP, in r²SCAN+rVV10 without spin, then relaxed each glass's atoms and volume at 0 K. The melts were cooled under a load, which was chosen to bring six trial glasses near their measured densities. So fast a quench leaves more disorder than a real glass has, and the composition may really crystallise or unmix.", "cell": "Number 1 of 6. One cell's values scatter about the glass's.", "atoms_in_the_cell": {"Ge": 34, "Se": 26, "Te": 40}, "structure": {"method": "A learned potential's quench, last relaxed in r²SCAN+rVV10 by our DFT code.", "cubic_cell_side_angstrom": 14.729, "positions_angstrom": {"Ge": [[6.56, 9.69, 2.72], [0.75, 13.71, 2.92], [8.22, 0.18, 1.3], [14.45, 0.46, 9.18], [6.25, 8.43, 6.12], [13.36, 13.56, 5.83], [3.32, 8.41, 0.52], [2.97, 8.25, 4.68], [11.08, 12.95, 8.72], [0.92, 7.54, 3.4], [0.79, 6.7, 10.77], [11.13, 7.7, 12.55], [3.38, 1.71, 4.06], [10.77, 11.19, 0.08], [1.23, 4.64, 5.51], [6.6, 2.1, 12.97], [14.38, 3.26, 11.79], [12.07, 10.71, 11.56], [13.96, 14.24, 11.42], [4.24, 1.12, 0.83], [11.4, 3.25, 13.7], [8.57, 2.87, 8.87], [14.26, 6.87, 7.24], [7.25, 7.34, 12.62], [12.08, 0.83, 1.52], [5.87, 1.53, 6.69], [4.03, 13.35, 1.49], [3.18, 9.21, 11.66], [7.87, 14.05, 10.04], [1.48, 11.75, 9.8], [10.51, 4.1, 6.06], [13.17, 9.68, 9.58], [12.11, 4.84, 3.28], [12.27, 11.69, 3.1]], "Se": [[0.7, 9.72, 8.83], [4.8, 9.48, 7.66], [10.34, 4.41, 8.5], [0.46, 12.29, 11.88], [5.06, 7.04, 4.57], [0.73, 5.14, 12.7], [5.46, 13.99, 7.23], [2.18, 2.46, 5.98], [13.84, 4.52, 6.49], [2.67, 2.56, 2.02], [1.02, 8.65, 12.34], [3.68, 11.27, 10.48], [4.47, 9.67, 13.61], [1.26, 5.18, 3.2], [8.79, 12.93, 8.13], [12.06, 3.68, 11.43], [9.21, 1.28, 10.55], [7.37, 10.14, 4.91], [5.72, 2.01, 4.34], [1.41, 13.55, 0.72], [9.99, 9.59, 11.28], [12.39, 13.01, 1.11], [4.17, 7.42, 10.43], [8.23, 1.79, 6.79], [5.53, 14.4, 9.63], [12.74, 10.03, 13.69]], "Te": [[7.46, 7.42, 1.84], [0.81, 2.75, 9.53], [2.27, 6.55, 6.94], [13.98, 0.82, 3.98], [8.22, 5.44, 5.27], [9.66, 3.86, 2.43], [13.62, 8.21, 4.89], [1.51, 13.69, 8.05], [3.22, 10.52, 6.0], [5.77, 14.23, 12.8], [6.4, 8.64, 10.47], [13.35, 3.85, 0.68], [8.0, 12.55, 12.13], [10.83, 13.0, 4.82], [11.38, 13.31, 11.41], [7.64, 6.85, 7.62], [7.5, 11.58, 1.21], [0.01, 11.43, 4.0], [9.26, 4.65, 14.21], [3.93, 5.9, 0.72], [12.17, 0.53, 7.82], [8.61, 8.72, 14.43], [12.73, 7.17, 10.24], [4.59, 3.42, 7.94], [0.72, 8.27, 0.9], [6.6, 2.34, 1.05], [3.91, 9.98, 2.54], [3.8, 1.93, 13.1], [9.95, 1.16, 3.3], [5.64, 5.41, 13.33], [6.63, 13.48, 3.07], [12.44, 6.44, 1.14], [9.13, 5.85, 11.57], [11.93, 10.76, 7.54], [3.14, 13.83, 4.1], [11.09, 9.57, 2.27], [10.47, 0.85, 13.95], [14.65, 1.13, 13.33], [10.79, 6.68, 5.08], [6.43, 3.92, 9.94]]}}, "density": {"method": "The volume that VASP's r²SCAN+rVV10 gave after the learned potential's quench.", "known_error": "It was about 4% under the measured density in 32 chalcogenide glasses and films.", "g_per_cm3": 5.0}, "thermal_conductivity": {"method": "Calculated by the harmonic theory of Allen and Feldman, in r²SCAN+rVV10 without spin, by our plane-wave PAW DFT code. That relaxed the cell's atoms again at its volume, to 0.003 eV/Å, and found its force constants by perturbation theory, at 300 eV and Γ. They were interpolated to 4×4×4 wavevectors, with the long-ranged forces of the Born charges. A mode's diffusivity sums its couplings to the others by the heat flux, and we gave that sum's delta function a Gaussian's standard deviation of 0.33 meV, which is four spacings of the lower half of the modes. The modes have Bose–Einstein statistics, and the structure is frozen at every temperature. Anharmonicity, the long free paths of sound waves, any electrons' heat and a film's interfaces are left out.", "known_error": "It usually reads low, and it failed its check on changes. For about 35 chalcogenide glasses and films at room temperature, it gave a median of about 0.75 of the measured value, and 0.6 to 1.15 for eight in ten. Most bulk selenides read about 0.7, as did Ge₂Sb₂Te₅, the best-measured film, while one laboratory's films and two Te-rich glasses mostly read high. It followed the changes among bulk Ge–Ga–Se glasses, but among like tellurides it did worse than assuming none. Other temperatures are unchecked, and many such glasses soften or crystallise below 600 K.", "at_300_k_w_per_m_k": 0.128, "along_x_y_and_z_at_300_k_w_per_m_k": [0.122, 0.122, 0.139], "by_temperature_w_per_m_k": {"100 K": 0.119, "150 K": 0.124, "200 K": 0.126, "250 K": 0.127, "300 K": 0.128, "400 K": 0.128, "500 K": 0.129, "600 K": 0.129}}, "dielectric_response": {"method": "Perturbation theory in r²SCAN+rVV10 by our DFT code, on one shifted k-point, with the ions' part from the harmonic modes at Γ. One soft mode can dominate that part in a cell.", "known_error": "These weren't checked against measurements, and defect levels in a quenched cell's gap can inflate them. In 99 chalcogenide cells the electronic constant was a median 6% above that of a method in VASP, and the static one 9%. In this cell, the program warned that the k-points may be too few for this response.", "electronic_dielectric_constant": 12.4, "static_dielectric_constant": 20.0, "mean_born_charges_e": {"Ge": 2.23, "Se": -1.57, "Te": -0.88}}, "run_times": ["r²SCAN+rVV10 relaxation, perturbation theory with a field and Allen–Feldman sums in our DFT code (100 atoms): 805 s on 16 vCPUs (AMD EPYC)."]}